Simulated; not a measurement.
{"formula": "MgHg2Cd2Se5", "space_group": "I-4m2", "property": "large polarons", "method": {"name": "r²SCAN+rVV10, by Fröhlich's model and Feynman's solution of it, from the band masses, the Born charges and the vibrations at Γ, with the response to a field in r²SCAN", "program": "dft", "known_error": "In our tests on six simple semiconductors and halides, the electrons' coupling lay within 20% of the value that follows from measurements in five (listed by Devreese, arXiv:cond-mat/0004497) and was half of it in CuCl (whose measured phonon we took from memory), and holes, edges of d or f bands and compounds of Pb, Bi or Po weren't tested."}, "notes": ["Spin–orbit coupling is left out. Where the edge is made of the p, d or f levels of Hg or Se, it can change a mass severalfold, and the other values change with the mass.", "Masses are in electron masses, at the polar phonons' energy from each band edge, and α is the Fröhlich coupling. The model leaves out short-range forces, which can trap a carrier whatever its α.", "The remaining notes are on the crystal's structure and ground state.", "Without spin–orbit coupling, a narrow gap in r²SCAN+rVV10 of a compound of Sb, Te, Hg or Tl can be too wide as well as too narrow."], "caution": "Some of these results are doubtful; see the notes after them.", "structure": {"cell": {"a": 4.307, "c": 30.347}, "sites": [["Mg", "2a", 0, 0, 0], ["Hg", "4e", 0, 0, 0.1987], ["Cd", "4e", 0, 0, 0.403], ["Se", "2c", 0, 0.5, 0.25], ["Se", "4f", 0, 0.5, 0.0463], ["Se", "4f", 0, 0.5, 0.6473]], "relaxed_in": "r²SCAN+rVV10", "starting_structure": "a calculated one, made by putting other elements into a structure from the Materials Project or the Crystallography Open Database and relaxing it with the learned potential PET-OMat"}, "values": {"electron_frohlich_coupling": null, "electron_polaron_binding_meV": null, "electron_polaron_mass_m_e": null, "hole_frohlich_coupling": null, "hole_polaron_binding_meV": null, "hole_polaron_mass_m_e": null, "mean_longitudinal_polar_phonon_meV": null}, "ground_state": {"method": "r²SCAN+rVV10", "program": "dft", "energy_above_hull_meV_per_atom": 19, "magnetic_order": "none"}, "notes_on_the_results": {"notes": ["A polar vibration is so soft that the coupling depends on small errors in the forces. The lowest polar one lies at 13 cm⁻¹, and its kinetic energy is 83% Hg and 15% Se. Adding (2.5 meV)² to the square of each vibration's energy changes the coupling by more than our limit of 8%.", "ε∞ is 7.87 and ε₀ is 13.7, and 1/ε∞ − 1/ε₀, as a mean over directions, is 0.0537. The longitudinal polar modes that screen most lie between 3 and 37 meV. One mean stands for them only roughly. Of all this, only ε∞ counts as a value.", "Electrons, at Γ: the conductivity mass is 0.069, and α uses ⟨√m⟩² = 0.069. Summed over the polar modes, α is 0.41, and with a mean phonon of 19 meV the length √(ħ/2mω) is 54.3 Å. The polaron is bound by 7.6 meV, and its mass is 0.074. None of these numbers for the electrons counts as a value, since they rest on that soft vibration.", "Holes, at Γ: the conductivity mass is 0.53, and α uses ⟨√m⟩² = 0.57, over 2 bands. Summed over the polar modes, α is 1.15, and with a mean phonon of 19 meV the length √(ħ/2mω) is 18.8 Å. The polaron is bound by 22.1 meV, and its mass is 0.71. With the band's anisotropy, the coupling is taken to add to the polaron's mass as α = 1.56 would in a round band. By direction and band, the masses run from about 0.067 to 2.7 or more, so one mass stands for them only roughly. None of these numbers for the holes counts as a value, since they rest on that soft vibration.", "The lowest vibration at Γ, at 13 cm⁻¹, is too near zero to tell whether the crystal would distort.", "With so narrow a calculated gap, ε∞ and a light band's mass can be far off, and the polarons' values with them."]}, "run_times": {"this_property": ["r²SCAN+rVV10 finite-difference Γ-point phonons with their ground state (10 atoms, 144 k-points): 4.9 min on 16 vCPUs (AMD EPYC).", "r²SCAN DFPT permittivity and Born charges with their ground state (10 atoms, 144 k-points, 432-point k-mesh for the field's response in a reduced basis): 5.0 min on 16 vCPUs (AMD EPYC).", "r²SCAN DFPT permittivity and Born charges with their ground state (10 atoms, 675 k-points, 3,168-point k-mesh for the field's response in a reduced basis): 44 min on 32 vCPUs (Intel Xeon).", "r²SCAN+rVV10 single point with band energies (10 atoms, 81 k-points, bands at 49 k-points): 13 s on 16 vCPUs (AMD EPYC).", "Together these used 26 vCPU-hours."]}}